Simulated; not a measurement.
{"formula": "TlHgCl3", "space_group": "Pnma", "property": "an insulator's quasiparticle gap, as photoemission measures it", "method": {"name": "G₀W₀, starting from the crystal as relaxed in r²SCAN+rVV10", "program": "dft", "settings": {"start": "HSE06"}, "as_run": ["G₀W₀ from HSE06, by the DFT code, on the structure that r²SCAN+rVV10 relaxed in the DFT code, with the screening's full dependence on frequency and without spin–orbit coupling or phonons."], "by_quantity": ["band gap, least direct gap: G₀W₀ from HSE06"], "in_general": "One step of many-body perturbation theory corrects a starting functional's band edges for screened exchange and correlation. Excitons, phonons and spin–orbit coupling, which usually lower absorption edges, are left out. Started from r²SCAN it averaged 0.1 eV above 24 simple solids' measured gaps, and started from HSE06 0.3, scattering by 0.2. From r²SCAN, shallow filled d levels left gaps too narrow, by 1.4 eV in CuCl and 0.5 in ZnO, probably partly because our basis is incomplete. The DFT code calculates the quasiparticle levels. Our own scripts extrapolate them in plane waves and k-points, interpolate the corrections onto the crystal's denser bands, and for heavy atoms may estimate spin–orbit coupling from its effect in r²SCAN."}, "notes": ["G₀W₀ from HSE06, by the DFT code, on the structure that r²SCAN+rVV10 relaxed in the DFT code, with the screening's full dependence on frequency and without spin–orbit coupling or phonons."], "caution": "Some of these results are doubtful; see the notes after them.", "values": {"band_gap_by_G₀W₀_from_HSE06_in_eV": 4.62, "least_direct_gap_by_G₀W₀_from_HSE06_in_eV": 4.62, "excess_of_the_least_direct_gap_over_the_band_gap_by_G₀W₀_from_HSE06_in_eV": 0}, "structure": {"cell": {"a": 8.911, "b": 4.275, "c": 14.072}, "sites": [["Tl", "4c", 0.0601, 0.25, 0.1704], ["Hg", "4c", 0.3268, 0.25, 0.95], ["Cl", "4c", 0.2201, 0.25, 0.7909], ["Cl", "4c", 0.3441, 0.25, 0.5134], ["Cl", "4c", 0.4594, 0.25, 0.1044]], "relaxed_in": "r²SCAN+rVV10", "starting_structure": "a calculated one from the Materials Project"}, "notes_on_the_results": {"notes": ["Band gap by G₀W₀: 4.62 eV, direct, at the zone-boundary point k = (0, 0, 0.5). Other k-points, in another valley or along a flat band, lie so near an edge in energy that whether the gap is direct is too close to tell. Taken at face value, the valence band is 0.01 eV lower at a point near k = (0.25, 0, 0) than at the zone-boundary point k = (0, 0, 0.5). Here k is in the reciprocal axes of the conventional cell.", "In HSE06, G₀W₀'s two edge states lie 3.46 eV apart. With bare exact exchange in place of HSE06's exchange and correlation they would lie 9.6 eV apart, so screening takes back 4.9 eV. The quasiparticles' weights Z are 0.81 at the top and 0.82 at the bottom.", "Convergence: 12 k-points, with the screening and the empty bands cut off at 100 eV, give an unconverged 4.57 eV. Extrapolating the mesh, from 6 and 12 points, changes that by −0.02 eV. Extrapolating the basis, by runs with harder PAW files and cutoffs of up to 260 eV on a coarser mesh, from r²SCAN, and by a remainder that is fitted to higher cutoffs in small cells, changes it by +0.07 eV. An edge lies between the mesh's points, where the correction is interpolated. The numerical error is about ±0.07 eV, mostly from the basis."], "on_the_method": {"caveats": ["An edge lies between the mesh's points, where the correction is interpolated. The numerical error is about ±0.07 eV, mostly from the basis."], "uncertainty_of_the_calculation": {"band gap": "0.07 eV"}}}, "run_times": {"this_calculation": ["G₀W₀@HSE06 quasiparticle energies with their ground state, 2 runs (20 atoms, 1,325 bands, 100 eV screening cutoff): 56 s (6 k-points) and 98 s (12 k-points) on 16 vCPUs (AMD EPYC).", "G₀W₀@r²SCAN quasiparticle energies with their ground state, 2 runs (20 atoms, 2 k-points): 26 s (1,325 bands, 100 eV screening cutoff) and 42 s (1,434 bands, 105 eV screening cutoff) on 4 vCPUs (AMD EPYC).", "G₀W₀@r²SCAN quasiparticle energies with their ground state (20 atoms, 2 k-points, 2,704 bands, 165 eV screening cutoff): 61 s on 16 vCPUs (AMD EPYC).", "G₀W₀@r²SCAN quasiparticle energies with their ground state (20 atoms, 2 k-points, 5,227 bands, 260 eV screening cutoff): 90 s on 60 vCPUs (AMD EPYC).", "r²SCAN+rVV10 single point with band energies (20 atoms, 16 k-points, bands at 5 k-points): 9 s on 4 vCPUs (AMD EPYC).", "r²SCAN single point, 2 runs (20 atoms): 16 s (16 k-points) and 35 s (72 k-points) on 4 vCPUs (AMD EPYC).", "r²SCAN single point with band energies (20 atoms, 16 k-points, bands at 60 k-points): 21 s on 16 vCPUs (AMD EPYC).", "r²SCAN single point with band energies, 3 runs (20 atoms, 16 k-points): from 8 s (bands at 2 k-points) to 25 s (bands at 17 k-points) on 4 vCPUs (AMD EPYC), summing to 53 s.", "r²SCAN+SOC single point with band energies (20 atoms, 16 k-points, with a search for the band edges over many further k-points): 36 s on 16 vCPUs (AMD EPYC).", "Together these used 2.9 vCPU-hours."]}}